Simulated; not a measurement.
{"formula": "Tl4SBrF", "space_group": "P2_1/m", "property": "orbital make-up of the electronic states", "method": {"name": "r²SCAN+rVV10, with Löwdin's projections of the states", "program": "our DFT code", "known_error": "In our tests on 61 crystals, our DFT code and VASP agreed within 0.05 eV on a centre and 1 point on a share nine times in ten, but another choice of orbitals often changes a share by 10 to 60% of itself, and typically moves a centre by 0.1 eV, or by 0.3 for an early metal's d and 0.7 for a metal's p."}, "notes": ["Our DFT code projects the states on free atoms' orbitals, made orthogonal by Löwdin's method, and our own script averages over energy, so counts and shares are approximate.", "A shell's centre is the mean energy of the middle 80% of its filled states, over all its element's atoms, and its marks are the means around their 10% and 90% points. Its count includes its share of the bonds, so a formally empty shell has one too.", "What a shell has below the lowest energy that is counted, as in the 2s bands of N, O and F, is left out, so its count can be short.", "Energies are from the valence-band top, and states are counted down to −12 eV, or −17 for Tl 6s. A shell may have gaps between its marks, so its centre is a mean and needn't be a level. Weight in a distant band can pull a mark far out, and the centre too.", "The shares of the highest filled and the lowest empty state are means over any states that are degenerate with them. Those within 0.3 eV can differ, since a flatter band nearby can outweigh that state.", "The rest of the states lies in shells that aren't named, such as most elements' outer s, or in no orbital, as between the atoms.", "These states are calculated without spin–orbit coupling, which would split Br 4p and Tl 6p.", "The remaining notes are on the crystal's structure and ground state.", "Without spin–orbit coupling, the gap in r²SCAN+rVV10 of a halide of Tl or Pb is typically about 10% too narrow.", "With spin–orbit coupling a gap in r²SCAN+rVV10 is usually too narrow, so it needn't be nearer the real one than the gap without."], "caution": "The crystal's structure or ground state is in some doubt; see the notes after the results.", "structure": {"cell": {"a": 6.41, "b": 6.712, "c": 9.971, "beta": 114}, "sites": [["Tl", "2e", 0.0662, 0.25, 0.4297], ["Tl", "2e", 0.1718, 0.25, 0.897], ["Tl", "4f", 0.3859, 0.006, 0.2685], ["S", "2e", 0.7036, 0.25, 0.5162], ["Br", "2e", 0.7058, 0.25, 0.0802], ["F", "2e", 0.3123, 0.25, 0.7031]], "relaxed_in": "r²SCAN+rVV10", "starting_structure": "a calculated one from the Alexandria database"}, "values": {"filled_shells": {"Tl 6s": {"electrons_per_atom": 1.7, "centre_eV": -4.47, "lower_mark_eV": -6.6, "upper_mark_eV": -1.1}, "Tl 6p": {"electrons_per_atom": 0.8, "centre_eV": -3.37, "lower_mark_eV": -6.9, "upper_mark_eV": -0.9}, "S 3p": {"electrons_per_atom": 4.6, "centre_eV": -1.71, "lower_mark_eV": -5.0, "upper_mark_eV": -0.6}, "Br 4p": {"electrons_per_atom": 5.4, "centre_eV": -2.44, "lower_mark_eV": -4.1, "upper_mark_eV": -1.5}, "F 2p": {"electrons_per_atom": 5.6, "centre_eV": -4.63, "lower_mark_eV": -6.2, "upper_mark_eV": -3.0}}, "shares_within_0.3_eV_of_the_valence_band_top_percent": {"S 3p": 48, "Tl 6s": 27, "Tl 6p": 14, "Br 4p": 9, "the rest": 2}, "shares_within_0.3_eV_of_the_conduction_band_bottom_percent": {"Tl 6p": 79, "Tl 6s": 4, "S 3p": 2, "Br 4p": 2, "F 2p": 2, "the rest": 11}, "shares_of_the_highest_filled_state_percent": {"S 3p": 49, "Tl 6s": 27, "Tl 6p": 12, "Br 4p": 11, "the rest": 1}, "shares_of_the_lowest_empty_state_percent": {"Tl 6p": 84, "Tl 6s": 3, "F 2p": 1, "Br 4p": 1, "S 3p": 1, "the rest": 9}}, "ground_state": {"method": "r²SCAN+rVV10", "program": "our DFT code", "energy_above_hull_meV_per_atom": 50, "magnetic_order": "none"}, "notes_on_the_results": {"notes": ["The remaining notes are on the crystal's structure and ground state.", "The crystal's relaxation moved far from the starting structure."]}, "run_times": {"this_property": ["Our DFT code, r²SCAN+rVV10 single point with density of states (14 atoms, 48 k-points, 486-point k-mesh for the density of states): 48 s on 16 vCPUs (Intel Xeon)."]}}